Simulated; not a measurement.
{"formula": "Mg2Mn3AlS8", "space_group": "C2/m", "property": "electric field gradients and quadrupole couplings", "method": {"name": "r²SCAN", "program": "dft", "known_error": "In our tests on 74 crystals, none a known magnet or with a U, 83 quadrupole couplings lay typically 10% from the measured ones, but small ones can be far off, and in four salts with nearly degenerate d orbitals Fe's Mössbauer splittings were mostly 1.6 to 3 times too large."}, "notes": ["The gradients are for atoms at rest. Vzz is the tensor's principal value of largest size. A coupling is the size of eQVzz/h, for the isotope's tabulated quadrupole moment Q (Stone, IAEA, INDC(NDS)-0833, 2021). A site's number counts its element's sites in the structure's order.", "The gradients are those of the magnetic state, whose order, uneven filling of the orbitals or slight distortion can give a site a gradient or an asymmetry that the structure's symmetry forbids. Where it makes a site's atoms differ, the largest is given. An NQR line leaves out the hyperfine field of that order, which would split it.", "The remaining notes are on the crystal's structure and ground state.", "Without a U, r²SCAN can turn an insulating sulfide or selenide with moments into a metal, as r²SCAN did GaV₄S₈ in our tests, though most such metals had no gap in HSE06 either.", "r²SCAN can give a metal moments that are too large, or that the real one lacks, and can choose the wrong order."], "caution": "The crystal's structure or ground state is in some doubt; see the notes after the results.", "structure": {"cell": {"a": 12.25, "b": 7.412, "c": 7.412, "beta": 126.94}, "sites": [["Mg", "4i", 0.3761, 0, 0.1254], ["Mn", "2a", 0, 0, 0], ["Mn", "4f", 0.25, 0.25, 0.5], ["Al", "2c", 0, 0, 0.5], ["S", "4i", 0.2393, 0, 0.2616], ["S", "4i", 0.2436, 0, 0.7175], ["S", "8j", 0.0085, 0.2229, 0.2663]], "relaxed_in": "r²SCAN", "starting_structure": "a calculated one from the Materials Project"}, "values": {"sites": {"Mg": {"Vzz_1e21_V_per_m2": 0.48, "asymmetry": 0.09, "isotope": "25Mg", "quadrupole_coupling_size_MHz": 2.31, "highest_NQR_line_MHz": 0.691}, "Mn1": {"Vzz_1e21_V_per_m2": 1.33, "asymmetry": 0.5, "isotope": "55Mn", "quadrupole_coupling_size_MHz": 10.6, "highest_NQR_line_MHz": 3.04}, "Mn2": {"Vzz_1e21_V_per_m2": 1.27, "asymmetry": 0.49, "isotope": "55Mn", "quadrupole_coupling_size_MHz": 10.1, "highest_NQR_line_MHz": 2.9}, "Al": {"Vzz_1e21_V_per_m2": -0.88, "asymmetry": 0.23, "Vzz_axis": "towards a neighbouring S", "isotope": "27Al", "quadrupole_coupling_size_MHz": 3.11, "highest_NQR_line_MHz": 0.922}, "S1": {"Vzz_1e21_V_per_m2": -3.0, "asymmetry": 0.43, "isotope": "33S", "quadrupole_coupling_size_MHz": 5.04, "highest_NQR_line_MHz": 2.6}, "S2": {"Vzz_1e21_V_per_m2": 2.71, "asymmetry": 0.44, "isotope": "33S", "quadrupole_coupling_size_MHz": 4.54, "highest_NQR_line_MHz": 2.34}, "S3": {"Vzz_1e21_V_per_m2": 3.37, "asymmetry": 0.34, "isotope": "33S", "quadrupole_coupling_size_MHz": 5.65, "highest_NQR_line_MHz": 2.88}}}, "ground_state": {"method": "r²SCAN", "program": "dft", "energy_above_hull_meV_per_atom": 53, "magnetic_order": "ferrimagnetic", "kind_of_order_is_decided_in_this_method": false}, "notes_on_the_results": {"notes": ["By Löwdin's projections, Al's p orbital along the axis of Vzz holds 0.58 electrons, and the two across it 0.57 each on average. These counts move charge from anions to cations, so they compare only between sites with like neighbours, and to about 0.03 electron. In our tests an imbalance of under 0.2 electron followed the gradient poorly.", "At Mg, Mn1, Mn2, S1, S2 and S3, a coarser mesh of k-points may change the gradient by up to a quarter, or by 0.04 × 10²¹ V/m² where it is small.", "The remaining notes are on the crystal's structure and ground state.", "The crystal's relaxation began in space group R-3m with 14 atoms in the primitive cell, and didn't keep that symmetry.", "The magnetic order is undecided, since the lowest states are too close to rank with confidence.", "Against the structure on which the magnetic orders were first compared, the lowest one's relaxation strains the crystal by up to 4.7% and shifts atoms by up to 0.09 Å."]}, "run_times": {"this_property": ["r²SCAN single point with electric field gradients, 2 runs (14 atoms, spin-polarised): 48 s (7×7×7 k-mesh) and 79 s (9×9×9 k-mesh) on 16 vCPUs (AMD EPYC).", "r²SCAN single point (14 atoms, 7×7×7 k-mesh, spin-polarised): 47 s on 16 vCPUs (AMD EPYC).", "Together these used 46 vCPU-minutes."]}}